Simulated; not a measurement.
{"formula": "Ca2Pd4Ga3Ge", "space_group": "P-4m2", "property": "electric field gradients and quadrupole couplings", "method": {"name": "r²SCAN", "program": "our DFT code", "known_error": "In our tests on 74 crystals, 83 quadrupole couplings of various elements lay typically 10% from the measured ones, and within 25% four times in five, though small ones can be far off."}, "notes": ["The gradients are for atoms at rest. Vzz is the tensor's principal value of largest size. A coupling is the size of eQVzz/h, for the isotope's tabulated quadrupole moment Q (Stone, IAEA, INDC(NDS)-0833, 2021). A site's number counts its element's sites in the structure's order."], "caution": "Some of these results are doubtful; see the notes after them.", "structure": {"cell": {"a": 4.254, "c": 10.377}, "sites": [["Ca", "2g", 0, 0.5, 0.2538], ["Pd", "1a", 0, 0, 0], ["Pd", "1b", 0.5, 0.5, 0], ["Pd", "2g", 0, 0.5, 0.6327], ["Ga", "1c", 0.5, 0.5, 0.5], ["Ga", "2g", 0, 0.5, 0.8714], ["Ge", "1d", 0, 0, 0.5]], "relaxed_in": "r²SCAN", "starting_structure": "a calculated one from the Alexandria database"}, "values": {"sites": {"Ca": {"Vzz_1e21_V_per_m2": 0.88, "asymmetry": 0.46, "isotope": "43Ca", "quadrupole_coupling_size_MHz": 0.867, "highest_NQR_line_MHz": 0.182}, "Pd1": {"Vzz_1e21_V_per_m2": 4.28, "asymmetry": 0.0, "isotope": "105Pd", "quadrupole_coupling_size_MHz": 68.3, "highest_NQR_line_MHz": 20.5}, "Pd2": {"Vzz_1e21_V_per_m2": 4.82, "asymmetry": 0.0, "isotope": "105Pd", "quadrupole_coupling_size_MHz": 76.9, "highest_NQR_line_MHz": 23.1}, "Pd3": {"Vzz_1e21_V_per_m2": 4.1, "asymmetry": 0.02, "isotope": "105Pd", "quadrupole_coupling_size_MHz": 65.4, "highest_NQR_line_MHz": 19.6}, "Ga1": {"Vzz_1e21_V_per_m2": -3.66, "asymmetry": 0.0, "Vzz_axis": "along c", "isotope": "69Ga", "quadrupole_coupling_size_MHz": 15.1, "highest_NQR_line_MHz": 7.56}, "Ga2": {"Vzz_1e21_V_per_m2": -4.38, "asymmetry": 0.12, "Vzz_axis": "along c (towards a neighbouring Pd)", "isotope": "69Ga", "quadrupole_coupling_size_MHz": 18.1, "highest_NQR_line_MHz": 9.08}, "Ge": {"Vzz_1e21_V_per_m2": -6.72, "asymmetry": 0.0, "isotope": "73Ge", "quadrupole_coupling_size_MHz": 31.8, "highest_NQR_line_MHz": 5.31}}}, "ground_state": {"method": "r²SCAN", "program": "our DFT code", "energy_above_hull_meV_per_atom": 44, "magnetic_order": "none"}, "notes_on_the_results": {"notes": ["By Löwdin's projections, Ga1's p orbital along the axis of Vzz holds 0.86 electrons, and the two across it 0.68 each on average; Ga2's p orbital along the axis of Vzz holds 0.82 electrons, and the two across it 0.75 each on average. These counts move charge from anions to cations, so they compare only between sites with like neighbours, and to about 0.03 electron. In our tests an imbalance of under 0.2 electron followed the gradient poorly.", "The gradient at Pd1, Pd2 and Pd3 is what is left of large parts that cancel. In our repeats of gradients over 0.3 × 10²¹ V/m² that passed our other checks, our DFT code's and VASP's sizes differed by over a quarter at 3 of 36 sites of Pd and 12 of 55 of Pt.", "At Ca, Pd1, Pd2, Pd3 and Ge, a coarser mesh of k-points may change the gradient by up to a quarter, or by 0.04 × 10²¹ V/m² where it is small."]}, "run_times": {"this_property": ["Our DFT code, r²SCAN single point with electric field gradients (10 atoms, 2,250 k-points): 33 s on 16 vCPUs (AMD EPYC).", "Our DFT code, r²SCAN single point with electric field gradients (10 atoms, 968 k-points): 54 s on 4 vCPUs (AMD EPYC).", "Our DFT code, r²SCAN single point (10 atoms, 486 k-points): 44 s on 4 vCPUs (AMD EPYC).", "Together these used 15 vCPU-minutes."]}}